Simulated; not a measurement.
{"formula": "Ni15CuAl4", "space_group": "P4/mmm", "property": "vacancy", "of": {"defect": "Cu vacancy", "charge": 0}, "method": {"name": "r²SCAN supercell, relaxed in a fixed cell", "program": "dft", "known_error": "In 25 pure metals the vacancy's energy was 0.3 eV from the measured one on average and up to 1.1 eV off; no alloy or metallic compound was checked, and of magnetic compounds only two oxides, whose O vacancies were 0.3 and 0.9 eV too high."}, "notes": ["It is in a ferromagnetic supercell of 160 atoms that repeats every 10.0 Å.", "The remaining notes are on the crystal's structure and ground state.", "r²SCAN can give a metal moments that are too large, or that the real one lacks, and can choose the wrong order."], "caution": "Some of these results are doubtful; see the notes after them.", "structure": {"cell": {"a": 3.522, "c": 17.601}, "sites": [["Ni", "1a", 0, 0, 0], ["Ni", "2e", 0, 0.5, 0.5], ["Ni", "2g", 0, 0, 0.1993], ["Ni", "2g", 0, 0, 0.3997], ["Ni", "4i", 0, 0.5, 0.0989], ["Ni", "4i", 0, 0.5, 0.2993], ["Cu", "1c", 0.5, 0.5, 0], ["Al", "2h", 0.5, 0.5, 0.1989], ["Al", "2h", 0.5, 0.5, 0.3999]], "relaxed_in": "r²SCAN", "starting_structure": "a calculated one from the Alexandria database"}, "values": {"formation_energy_with_its_atom_put_in_its_element_eV": 1.55, "the_same_with_no_atom_moved_eV": 1.62, "element_as": "fcc Cu (space group Fm-3m)", "change_of_net_moment_muB": 0.6}, "ground_state": {"method": "r²SCAN", "program": "dft", "energy_above_hull_meV_per_atom": 16, "magnetic_order": "ferromagnetic"}, "notes_on_the_results": {"notes": ["Relaxing moves the nearest atoms: 12 Ni by 0.04 Å inwards on average.", "A learned potential (PET-OMat) gave DFT its first guess, and found no other low minimum by pushing the atoms around this vacancy.", "The crystal lies above a mixture that has elemental Cu, so Cu's chemical potential in it may be above the element's, which would raise the energy by as much."]}, "run_times": {"this_property": ["Choice of a supercell: 1 s on 16 vCPUs (AMD EPYC).", "The learned potential PET-OMat, relaxations of a supercell with a vacancy (159 atoms, 1 defect position): 46 s on 16 vCPUs (AMD EPYC).", "r²SCAN relaxation in a fixed cell, 2 runs (8 k-points, spin-polarised, 4 steps): 4.3 min (160 atoms) and 7.0 min (159 atoms) on 16 vCPUs (Intel Xeon).", "r²SCAN single point, 3 runs (spin-polarised): from 72 s (20 atoms, 768 k-points) to 16 min (159 atoms, 96 k-points) on 16 vCPUs (Intel Xeon), summing to 19 min.", "r²SCAN single point (20 atoms, 64 k-points, spin-polarised): 46 s on 4 vCPUs (Intel Xeon).", "Together these used 8.4 vCPU-hours.", "Its runs, timed or not, include those on the perfect crystal, but not any shared ones behind its element's energy."]}}